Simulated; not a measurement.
{"formula": "CsRb2CdH5", "space_group": "I4/mcm", "property": "spin–orbit splittings at the band edges", "method": {"name": "r²SCAN with spin–orbit coupling", "program": "dft", "known_error": "In our tests on 11 semiconductors with no atom heavier than tellurium, r²SCAN's split-off energies were typically 5% under the measured ones (in Carrier and Wei, arXiv:cond-mat/0403409), while its gaps are usually too narrow, and its spin splittings have had only one test against measurement (Sakano et al., arXiv:1205.3005)."}, "notes": ["The bands, and so the gap, were made self-consistent with spin–orbit coupling, with no atom moved.", "The crystal has an inversion, which with time reversal keeps every level twofold, so no band's spins are split.", "The remaining notes are on the crystal's structure and ground state.", "The gap in r²SCAN is typically 20 to 30% too narrow, by our tests."], "values": {"r²SCAN_gap_without_the_coupling_eV": 3.19, "r²SCAN_gap_with_the_coupling_eV": 3.19, "valence_top_at": "Γ", "conduction_bottom_at": "Γ", "valence_spin_splitting_meV": 0, "valence_spin_splitting_coefficient_α_eV_Å": 0, "conduction_spin_splitting_meV": 0, "conduction_spin_splitting_coefficient_α_eV_Å": 0}, "structure": {"cell": {"a": 8.079, "c": 12.334}, "sites": [["Cs", "4a", 0, 0, 0.25], ["Rb", "8h", 0.1804, 0.6804, 0], ["Cd", "4b", 0, 0.5, 0.25], ["H", "4c", 0, 0, 0], ["H", "16l", 0.1269, 0.6269, 0.3413]], "relaxed_in": "r²SCAN", "starting_structure": "a calculated one from the Alexandria database"}, "ground_state": {"method": "r²SCAN", "program": "dft", "energy_above_hull_meV_per_atom": 0, "magnetic_order": "none"}, "notes_on_the_results": {"notes": ["Without the coupling, the conduction edge at Γ has three levels within 159 meV. With it, the second pair of levels there lies 120 meV higher than the first, and the third 193 meV higher. The closest fit to one threefold level has a split-off energy of 86 meV. That doesn't count as a value, since the fit misses one of the levels by 20 meV.", "Without the coupling, the valence edge isn't a threefold level that lies clear of the other bands, so it gets no split-off energy."]}, "run_times": {"this_property": ["r²SCAN+SOC single point with band energies (18 atoms, 3×3×3 k-mesh, with a search for the band edges over many further k-points): 12 s on 16 vCPUs (Intel Xeon)."]}}